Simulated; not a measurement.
{"material": "amorphous C₇₇Si₁₇N₆ at 2.705 g/cm³", "nominal_atomic_percent": {"C": 77.0, "N": 6.0, "Si": 17.0}, "how_its_cells_were_made": "Learned potentials (NEPs) cooled 6 melts of about 100 atoms (starting temperature 4400 to 4700 K) at 39 to 660 K/ps, at the stated density. Of several coolings of each, the amorphous one of lowest energy was annealed by the learned potential PET-MAD. The amorphous ones were 4 from NEP89. VASP, in r²SCAN+rVV10 without spin, then relaxed each glass's atoms at 0 K. Springs hindered gas molecules from forming while it was hot. The density is an input. So fast a quench leaves far more dangling bonds than a real film has, and the composition may really crystallise or unmix.", "caution": "Some of these results are doubtful; see the notes after them.", "cell": "Number 3 of 4. One cell's values scatter about the glass's.", "atoms_in_the_cell": {"C": 77, "N": 6, "Si": 17}, "structure": {"method": "A learned potential's quench, last relaxed in r²SCAN+rVV10 by our DFT code.", "cubic_cell_side_angstrom": 9.699, "positions_angstrom": {"C": [[7.54, 5.78, 6.94], [7.83, 4.08, 8.72], [2.68, 6.18, 5.33], [6.02, 8.55, 4.04], [1.51, 1.83, 9.03], [7.64, 5.46, 8.35], [1.32, 2.27, 4.82], [6.8, 0.79, 7.42], [5.81, 3.82, 2.24], [6.53, 1.1, 6.06], [4.0, 5.16, 1.35], [5.34, 5.03, 1.8], [5.74, 7.42, 1.04], [0.57, 7.56, 6.02], [7.0, 8.86, 9.25], [5.1, 0.12, 0.57], [7.48, 8.47, 4.32], [7.27, 7.12, 6.38], [1.13, 9.17, 7.88], [8.57, 6.69, 2.11], [7.12, 1.85, 8.3], [1.54, 6.85, 8.91], [7.66, 6.37, 9.46], [7.78, 4.71, 6.0], [0.35, 1.49, 4.02], [9.55, 5.83, 4.37], [1.04, 3.98, 6.47], [8.44, 3.6, 0.24], [6.62, 0.3, 0.5], [0.77, 2.67, 6.16], [6.24, 8.1, 6.97], [1.6, 3.45, 3.88], [1.48, 6.13, 7.68], [0.42, 4.67, 1.96], [9.37, 7.07, 5.16], [7.31, 1.52, 9.66], [6.92, 2.36, 5.51], [0.95, 0.96, 7.98], [8.46, 5.94, 0.82], [6.66, 2.61, 4.13], [0.43, 1.41, 6.79], [9.67, 2.21, 2.83], [8.24, 2.22, 0.69], [4.98, 8.71, 1.64], [0.54, 3.45, 2.82], [7.4, 3.4, 6.39], [7.98, 7.58, 5.28], [8.9, 1.43, 1.85], [8.3, 5.06, 4.65], [6.95, 7.61, 0.11], [2.13, 6.11, 0.36], [6.81, 9.16, 7.89], [7.42, 3.12, 7.79], [1.74, 4.78, 1.04], [0.12, 6.08, 2.84], [7.41, 5.0, 3.59], [3.54, 6.32, 0.61], [7.96, 0.55, 2.6], [8.46, 9.4, 3.71], [5.98, 6.31, 2.14], [4.62, 7.1, 9.6], [9.01, 4.66, 0.97], [3.01, 4.34, 1.71], [6.89, 0.12, 1.97], [2.36, 8.91, 0.3], [7.32, 6.13, 2.68], [3.19, 6.97, 4.14], [0.05, 0.26, 5.97], [5.72, 9.37, 2.78], [6.66, 3.8, 3.4], [1.88, 6.95, 6.41], [1.56, 8.25, 8.96], [1.21, 4.73, 7.68], [0.39, 8.82, 6.66], [2.38, 7.45, 3.14], [9.42, 0.42, 4.58], [1.08, 7.24, 2.65]], "N": [[3.51, 2.37, 6.87], [0.12, 0.29, 1.4], [5.28, 2.59, 1.89], [2.84, 1.57, 1.77], [3.99, 2.13, 4.09], [3.67, 9.58, 5.74]], "Si": [[3.32, 1.64, 8.4], [1.41, 4.91, 4.94], [3.38, 3.99, 7.48], [5.08, 6.86, 3.99], [1.64, 0.8, 0.84], [3.02, 2.9, 2.87], [5.41, 1.54, 3.3], [2.93, 8.53, 6.92], [1.56, 3.69, 9.16], [5.47, 9.3, 5.63], [3.22, 8.0, 1.64], [4.85, 7.06, 7.72], [4.0, 9.07, 9.01], [9.46, 8.45, 2.25], [3.11, 1.53, 5.4], [4.38, 5.54, 6.03], [4.29, 1.76, 0.78]]}}, "density": {"method": "It's an input.", "g_per_cm3": 2.71}, "pressure": {"method": "The static pressure at that density, in r²SCAN+rVV10 by our DFT code.", "known_error": "It was within 1.5 GPa of VASP's in 19 films. It depends on the quench, and isn't a prediction of a deposited film's stress.", "gpa": 3.9}, "thermal_conductivity": {"method": "Calculated by the harmonic theory of Allen and Feldman, in r²SCAN+rVV10 without spin, by our plane-wave PAW DFT code. That relaxed the cell's atoms again at its volume, to 0.003 eV/Å, and found its force constants by perturbation theory, at 500 eV and the k-point (¼, ¼, ¼). They were interpolated to 4×4×4 wavevectors. The long-ranged forces of the Born charges are left out in this cell, where the filled and empty levels at that k-point, which may be a defect's, lie within 0.5 eV, and the levels there are smeared by 0.05 eV. A mode's diffusivity sums its couplings to the others by the heat flux, and we gave that sum's delta function a Gaussian's standard deviation of 2.4 meV, which is four spacings of the lower half of the modes. The modes have Bose–Einstein statistics, and the structure is frozen at every temperature. Anharmonicity, the long free paths of sound waves, any electrons' heat and a film's interfaces are left out.", "known_error": "It failed its check, and can read far too low. For 17 films of silicon nitride, silicon and carbon at room temperature, it gave a median 0.7 of the measured value, and 0.4 to 1.0 for eight in ten. It told them apart no better than one constant does. Hydrogenated silicon came out at a third of the measured value, and a bulk diamond-like carbon at under a tenth. Three carbon films read 0.8 to 1.5 at room temperature, and 0.4 to 0.9 at 100 K.", "cautions": ["Some of these results are doubtful; see the notes after them."], "at_300_k_w_per_m_k": 1.55, "along_x_y_and_z_at_300_k_w_per_m_k": [0.988, 1.86, 1.78], "by_temperature_w_per_m_k": {"100 K": 0.446, "150 K": 0.779, "200 K": 1.08, "250 K": 1.34, "300 K": 1.55, "400 K": 1.85, "500 K": 2.05, "600 K": 2.18}, "notes_on_the_results": {"cautions": ["In this cell, halving or doubling the Gaussian changes the value at 100 K by 15%."]}}, "notes_on_the_results": {"caution": ["Some or all of this glass's cells have partly unmixed, into domains about as wide as a cell. So the values can depend on the cell's size, and needn't be a uniform glass's."], "remarks": ["2 of the 6 melts ended with crystallites or stacked layers, and are left out."]}, "run_times": ["r²SCAN+rVV10 relaxation, perturbation theory and Allen–Feldman sums in our DFT code (100 atoms): 358 s on 16 vCPUs (AMD EPYC)."]}